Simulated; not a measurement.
{"formula": "TaNbO4", "space_group": "C2/m", "property": "spin–orbit splittings at the band edges", "method": {"name": "r²SCAN with spin–orbit coupling", "program": "our DFT code", "known_error": "In our tests on 11 semiconductors with no atom heavier than tellurium, r²SCAN's split-off energies were typically 5% under the measured ones (in Carrier and Wei, arXiv:cond-mat/0403409), while its gaps are usually too narrow, and its spin splittings have had only one test against measurement (Sakano et al., arXiv:1205.3005)."}, "notes": ["The bands, and so the gap, were made self-consistent with spin–orbit coupling, with no atom moved.", "The crystal has an inversion, which with time reversal keeps every level twofold, so no band's spins are split.", "Coordinates of k are in the reciprocal axes of the conventional cell."], "caution": "The crystal's structure or ground state is in some doubt; see the notes after the results.", "structure": {"cell": {"a": 13.19, "b": 3.872, "c": 6.874, "beta": 112.17}, "sites": [["Ta", "4i", 0.1939, 0, 0.267], ["Nb", "4i", 0.088, 0, 0.6561], ["O", "4i", 0.0657, 0, 0.3334], ["O", "4i", 0.1378, 0, 0.9872], ["O", "4i", 0.2678, 0, 0.6558], ["O", "4i", 0.359, 0, 0.3294]], "relaxed_in": "r²SCAN", "starting_structure": "a calculated one from the Open Quantum Materials Database"}, "values": {"r²SCAN_gap_without_the_coupling_eV": 0.28, "r²SCAN_gap_with_the_coupling_eV": 0.28, "valence_top_at": "near k = (0, 0.18, 0.5)", "conduction_bottom_at": "zone-boundary point k = (1, 0, 0)", "valence_spin_splitting_meV": 0, "valence_spin_splitting_coefficient_α_eV_Å": 0, "conduction_spin_splitting_meV": 0, "conduction_spin_splitting_coefficient_α_eV_Å": 0}, "ground_state": {"method": "r²SCAN", "program": "our DFT code", "energy_above_hull_meV_per_atom": 58, "magnetic_order": "none"}, "notes_on_the_results": {"notes": ["Without the coupling, neither edge is a threefold level that lies clear of the other bands, so no split-off energy is given.", "The remaining notes are on the crystal's structure and ground state.", "Only estimates put some other structures of this formula higher, so one may still be lower. They rest partly on stored DFT results in our DFT code's r²SCAN+rVV10 and VASP's r²SCAN, shifted by a fit to the scale of our DFT code's r²SCAN, and partly on a structure that a learned potential relaxed, and DFT didn't.", "In r²SCAN, a gap as narrow as this crystal's is often half the real one, or less."]}, "run_times": {"this_property": ["Our DFT code, r²SCAN+SOC single point with band energies (12 atoms, 96 k-points, with a search for the band edges over many further k-points): 11 s on 16 vCPUs (AMD EPYC)."]}}